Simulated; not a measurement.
{"formula": "SrLa2O4", "space_group": "Fd-3m", "property": "point defect", "of": {"defect": "interstitial La"}, "method": {"name": "r²SCAN supercell at one k-point, searched from several starting structures in PBEsol, corrected for its size, and set against HSE06's band edges", "program": "VASP 6.6.1, with our DFT code for the band edges and the permittivity, and pydefect 0.10.1 for the correction"}, "notes": ["The remaining notes are on the crystal's structure and ground state.", "The gap in r²SCAN is typically 20 to 30% too narrow, by our tests."], "caution": "Some of these results are doubtful; see the notes after them.", "structure": {"origin_choice": 2, "cell": {"a": 10.321}, "sites": [["Sr", "8a", 0.125, 0.125, 0.125], ["La", "16d", 0.5, 0.5, 0.5], ["O", "32e", 0.264, 0.264, 0.264]], "relaxed_in": "r²SCAN", "starting_structure": "a calculated one from the Materials Project"}, "values": {"host_band_gap_eV": 5.14, "stable_charges": [3, 2], "further_charges_may_be_stable": true, "transition_levels": [{"charges": "+3/+2", "above_valence_band_eV": null, "below_conduction_band_eV": null}], "formation_energy_with_fermi_level_at_valence_band_top_eV": {"+3": -9.75, "+2": null}, "formation_energy_with_fermi_level_in_mid_gap_eV": -2.03, "growth_for_these_energies": {"favours_the_defect": "most", "chemical_potentials_from_elements_at_0_K_eV": {"La": -0.28}, "in_equilibrium_with": ["the phases into which the crystal would decompose, in its place", "elemental Sr", "solid La₂O₃ from the Materials Project", "solid SrO from the Materials Project"]}, "opposite_growth": {"chemical_potentials_from_elements_at_0_K_eV": {"La": -7.56}, "in_equilibrium_with": ["the phases into which the crystal would decompose, in its place", "O₂ gas at 1000 K and 1 bar", "solid La₂O₃ from the Materials Project"], "adds_to_formation_energy_eV": 7.28}, "unpaired_electrons": {"+3": 0, "+2": 1}}, "ground_state": {"method": "r²SCAN", "program": "our DFT code", "energy_above_hull_meV_per_atom": 72, "magnetic_order": "none"}, "notes_on_the_results": {"notes": ["Charges from +3 to −3 were calculated, in a supercell of 56 atoms whose images lie 10.3 Å apart. There, at one mean-value k-point, away from Γ, VASP relaxed 23 defect structures with PBEsol, and then, with r²SCAN, the best at each charge that the defect held. A relaxation stops, often at its first step in the second functional, once it is predicted to gain under 4 meV more in the first or 8 meV in the second, and that gain is counted. One that runs out of steps may have up to 50 meV left. The size correction (after Kumagai and Oba) uses a static permittivity of 16.8.", "Aligned by the mean electrostatic potential, HSE06's valence-band top lies 0.67 eV below r²SCAN's, and its conduction-band bottom 0.19 eV above r²SCAN's, whose gap is 4.28 eV with the supercell's settings. Unless it is said below, a deep level stays put while those edges move, so its depth changes by that edge's shift.", "At a charge of +3, it has 6 O at 2.31 to 2.82 Å, and one Sr atom has moved 1.8 Å away from it. At a charge of +2, with one unpaired electron and 41% of the atoms' spin on one La, it has 6 O at 2.34 to 2.76 Å, and one Sr atom has moved 1.8 Å away from it. At a charge of −1, it has 6 O at 2.72 Å and 2 Sr at 2.79 Å. At a charge of −2, with one unpaired electron and 48% of the atoms' spin on one La, it has 6 O at 2.74 Å and 2 Sr at 2.84 Å.", "These energies put the crystal 72 meV per atom above its competing phases of other formulas, so it is taken as level with them, which narrows the chemical potentials' range or fixes them. From its element at 0 K, whatever else that would form, it costs 0.28 eV less.", "The following capture's numbers are only for information, and aren't settled, since the energy of one of its two charges isn't. At a charge of +2 the defect can capture a hole from the valence-band top, which frees 4.26 eV. The atoms then move, by 2.5 amu^½ Å in mass-weighted distance, and give 0.70 eV to phonons, so the emission peaks at 3.56 eV. Of that relaxation, 0.40 eV is the correction for the cell's size, mostly for the ions' polarisation beyond it. The motion and its forces are only those within the cell. By the forces that set off that motion, the phonons' mean energy is 50 meV, and so the Huang–Rhys factor is 14. That makes the band 0.44 eV wide at half its height in the cold, and 0.51 eV at 300 K. The two states' parabolas cross 4.5 eV up, which is the classical barrier to capture without light. Any error in HSE06's gap passes into these energies.", "Where La has a partly filled d or f shell, its levels are less sure, since r²SCAN misplaces such a shell. The spin isn't settled, since with two unpaired electrons the charge of −1 lies only about 0.13 eV higher than with none. Much of the conduction-band bottom lies on La, whose 4f levels r²SCAN misplaces, so the defect's levels are less sure than usual.", "These further numbers aren't settled. By r²SCAN's own states, at +3, +2, +1, 0, −1, −2 and −3, (+2/−1) lies 0.27 eV below the conduction-band bottom, and (+2/+1) lies 0.22 eV inside the conduction band.", "At a charge of +2 the electron settles on La, whose empty 4f levels r²SCAN puts too low, so that charge's energy and levels aren't settled. At a charge of −2 the electron settles on La, whose empty 4f levels r²SCAN puts too low, so that charge's energy and levels aren't settled. Whether a charge more negative than +2 is stable isn't known, since that turns on an energy that this method can't give.", "These numbers aren't settled, and are only for information. With the Fermi level at the valence-band top, the formation energy came out at −5.49 eV at a charge of +2, 4.38 eV at 0, 9.13 eV at −1, 14.23 eV at −2 and 19.73 eV at −3. Counted from the valence-band top, the runs put the level (+3/+2) at 4.25 eV, the level (+2/−1) at 4.87 eV and the level (−1/−2) at 5.11 eV.", "O₂ is taken as no richer than at 1000 K and 1 bar, and all else is at 0 K. With the Fermi level less than 3.25 eV above the valence-band top its energy is below zero, so it would form until it had pushed the Fermi level back. No growth is in equilibrium with so unstable a crystal. Its own atoms' chemical potentials are on average 0.07 eV higher than those that are used, and one element's may be many times that, which would shift the formation energies, but not the levels.", "The size correction reaches 1.9 eV, so the energy at a charge of +3 is less sure. Each charge's spin was chosen at a k-point that splits degenerate levels, and in PBEsol unless another came close there, so a higher one may be the true one. Only its likeliest places were calculated, so a lower one may have been missed. Only the nearest neighbours are listed, so longer bonds may be left out. HSE06 often makes so wide a gap too narrow, by a few tenths of an eV or, in the widest, by over 2 eV, so levels may lie further from one edge or both than is given, and one just inside the true gap may be missed. The edges' error also passes into the formation energies of charged states, and of those with a shallow or localised carrier.", "The remaining notes are on the crystal's structure and ground state.", "Another structure of this formula, one from the Materials Project in space group Pnma, lies 30 meV per atom below the crystal."], "on_the_method": {"known_error": "This sort of defect wasn't checked systematically, but donors' levels deeper than 0.1 eV were 0.4 eV from measured ones on average, and anion vacancies' 0.6 eV; formation energies were 0.5 eV off for Schottky and Frenkel pairs, nearly all in halides, and a like calculation of neutral oxygen vacancies was 0.8 eV off."}}, "run_times": {"this_property": ["Our DFT code, r²SCAN single point (14 atoms, 4×4×4 k-mesh): 8 s on 4 vCPUs (AMD EPYC).", "Our DFT code, HSE06 single point with band energies (14 atoms, 3×3×3 k-mesh, bands at 2 k-points): 36 s on 16 vCPUs (AMD EPYC).", "Our DFT code, r²SCAN single point with band energies (14 atoms, 4×4×4 k-mesh, bands at 4 k-points): 10 s on 4 vCPUs (AMD EPYC).", "Our DFT code, r²SCAN DFPT Γ-point phonons, permittivity and Born charges with their ground state (14 atoms, 4×4×4 k-mesh, further k-points of its own for the field's response): 31 s on 16 vCPUs (AMD EPYC).", "pydefect, finite-size charge corrections, 30 runs: 2 to 3 s each on 4 vCPUs (AMD EPYC), summing to 77 s.", "Its runs, timed or not, include those on the perfect crystal, and any on an element, but not those behind its hull of competing phases."]}}